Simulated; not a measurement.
{"series": "Ions by the loss of OH from GeH(OH)ₙ, in the gas", "what_changes": "the number of OH ligands, n", "about": "These values are gathered from the members' own records, and the series may have further members that aren't given here. A pair of members is compared in the methods that have both. The methods disagree on it if two put it in opposite orders, each by more than any stated margin, and it's otherwise too close to tell if one is within that margin. Signs are counted likewise. A percentage is null where the mean size is within the margin. Agreement between methods doesn't show that they're right.", "quantities": [{"quantity": "the threshold at 0 K of dissociative attachment, with the electron on what is lost, in eV", "methods_and_checks": ["A threshold is the least energy that an electron has to bring for the parts at rest, with no barrier or resonance calculated, and a negative one means that the step gives out energy. Single points in PySCF, in a triple-zeta basis with diffuse functions (quadruple zeta for CCSD(T)), on ωB97X-D3(BJ) structures, with a shared spin–orbit shift and, unless the value is vertical, zero-point energy. A member may never have been made. Each ion has the lowest form that any start reached. Other isomers weren't searched for, and may lie lower. Thresholds of attachment aren't checked against measurements."], "members": [{"member": "e⁻ + GeH(OH) → GeH + OH⁻", "ωB97M-V": 2.54, "PBE0-D3(BJ)": 2.58, "r²SCAN-D4": 2.6, "B2GP-PLYP-D3(BJ)": 2.54, "CCSD(T)": 2.52}, {"member": "e⁻ + GeH(OH)2 → GeH(OH) + OH⁻", "ωB97M-V": 0.97, "PBE0-D3(BJ)": 1.18, "r²SCAN-D4": 1.25, "B2GP-PLYP-D3(BJ)": 1.03, "CCSD(T)": 0.96}, {"member": "e⁻ + GeH(OH)3 → GeH(OH)2 + OH⁻", "ωB97M-V": 2.76, "PBE0-D3(BJ)": 2.76, "r²SCAN-D4": 2.68, "B2GP-PLYP-D3(BJ)": 2.78, "CCSD(T)": 2.84}], "agreement": {"margin": 0.05, "all methods": {"on_each_member's_sign": {"agree": 3, "disagree": 0}, "on_each_pair's_order": {"agree": 3, "disagree": 0}}, "PBE0-D3(BJ) against ωB97M-V": {"on_each_member's_sign": {"agree": 3, "disagree": 0}, "on_each_pair's_order": {"agree": 3, "disagree": 0}, "mean_difference": 0.0833, "mean_absolute_difference_as_percent_of_the_mean_size": 4.0, "mean_absolute_difference_in_changes_between_members_as_percent_of_their_mean_size": 11.7}, "r²SCAN-D4 against ωB97M-V": {"on_each_member's_sign": {"agree": 3, "disagree": 0}, "on_each_pair's_order": {"agree": 3, "disagree": 0}, "mean_difference": 0.0867, "mean_absolute_difference_as_percent_of_the_mean_size": 6.7, "mean_absolute_difference_in_changes_between_members_as_percent_of_their_mean_size": 20.1}, "B2GP-PLYP-D3(BJ) against ωB97M-V": {"on_each_member's_sign": {"agree": 3, "disagree": 0}, "on_each_pair's_order": {"agree": 3, "disagree": 0}, "mean_difference": 0.0267, "mean_absolute_difference_as_percent_of_the_mean_size": 1.3, "mean_absolute_difference_in_changes_between_members_as_percent_of_their_mean_size": 3.4}, "CCSD(T) against ωB97M-V": {"on_each_member's_sign": {"agree": 3, "disagree": 0}, "on_each_pair's_order": {"agree": 3, "disagree": 0}, "mean_difference": 0.0167, "mean_absolute_difference_as_percent_of_the_mean_size": 1.8, "mean_absolute_difference_in_changes_between_members_as_percent_of_their_mean_size": 5.6}}}, {"quantity": "the threshold at 0 K of dissociative ionisation, in eV", "methods_and_checks": ["A threshold is the least energy that an electron has to bring for the parts at rest, with no barrier or resonance calculated, and a negative one means that the step gives out energy. Single points in PySCF, in a triple-zeta basis with diffuse functions (quadruple zeta for CCSD(T)), on ωB97X-D3(BJ) structures, with a shared spin–orbit shift and, unless the value is vertical, zero-point energy. A member may never have been made. Each ion has the lowest form that any start reached. Other isomers weren't searched for, and may lie lower. The check that follows covers only the members that are marked as within it. On 16 measured thresholds of dissociative ionisation (of halomethanes, three hydrides and three carbonyls), ωB97M-V is off by a mean of 0.25 eV (2.1%), which passes the limit of 3% that was set beforehand, as do its trends."], "members": [{"member": "e⁻ + GeH(OH) → GeH⁺ + OH + 2 e⁻", "ωB97M-V": 11.93, "PBE0-D3(BJ)": 12.0, "r²SCAN-D4": 12.21, "B2GP-PLYP-D3(BJ)": 12.01, "CCSD(T)": 12.07}, {"member": "e⁻ + GeH(OH)2 → GeH(OH)⁺ + OH + 2 e⁻", "ωB97M-V": 11.69, "PBE0-D3(BJ)": 11.69, "r²SCAN-D4": 11.76, "B2GP-PLYP-D3(BJ)": 11.73, "CCSD(T)": 11.85}, {"member": "e⁻ + GeH(OH)3 → GeH(OH)2⁺ + OH + 2 e⁻", "ωB97M-V": 11.9, "PBE0-D3(BJ)": 11.83, "r²SCAN-D4": 11.87, "B2GP-PLYP-D3(BJ)": 11.93, "CCSD(T)": 12.03}], "agreement": {"margin": 0.05, "all methods": {"on_each_member's_sign": {"agree": 3, "disagree": 0}, "on_each_pair's_order": {"agree": 2, "disagree": 0, "too_close_to_tell": 1}}, "PBE0-D3(BJ) against ωB97M-V": {"on_each_member's_sign": {"agree": 3, "disagree": 0}, "on_each_pair's_order": {"agree": 2, "disagree": 0, "too_close_to_tell": 1}, "mean_difference": 0.0, "mean_absolute_difference_as_percent_of_the_mean_size": 0.4, "mean_absolute_difference_in_changes_between_members_as_percent_of_their_mean_size": 58.3}, "r²SCAN-D4 against ωB97M-V": {"on_each_member's_sign": {"agree": 3, "disagree": 0}, "on_each_pair's_order": {"agree": 2, "disagree": 0, "too_close_to_tell": 1}, "mean_difference": 0.107, "mean_absolute_difference_as_percent_of_the_mean_size": 1.1, "mean_absolute_difference_in_changes_between_members_as_percent_of_their_mean_size": 129.2}, "B2GP-PLYP-D3(BJ) against ωB97M-V": {"on_each_member's_sign": {"agree": 3, "disagree": 0}, "on_each_pair's_order": {"agree": 2, "disagree": 0, "too_close_to_tell": 1}, "mean_difference": 0.05, "mean_absolute_difference_as_percent_of_the_mean_size": 0.4, "mean_absolute_difference_in_changes_between_members_as_percent_of_their_mean_size": 20.8}, "CCSD(T) against ωB97M-V": {"on_each_member's_sign": {"agree": 3, "disagree": 0}, "on_each_pair's_order": {"agree": 2, "disagree": 0, "too_close_to_tell": 1}, "mean_difference": 0.143, "mean_absolute_difference_as_percent_of_the_mean_size": 1.2, "mean_absolute_difference_in_changes_between_members_as_percent_of_their_mean_size": 12.5}}}, {"quantity": "the threshold at 0 K of dissociative attachment, with the electron on what remains, in eV", "methods_and_checks": ["A threshold is the least energy that an electron has to bring for the parts at rest, with no barrier or resonance calculated, and a negative one means that the step gives out energy. Single points in PySCF, in a triple-zeta basis with diffuse functions (quadruple zeta for CCSD(T)), on ωB97X-D3(BJ) structures, with a shared spin–orbit shift and, unless the value is vertical, zero-point energy. A member may never have been made. Each ion has the lowest form that any start reached. Other isomers weren't searched for, and may lie lower. Thresholds of attachment aren't checked against measurements."], "members": [{"member": "e⁻ + GeH(OH) → GeH⁻ + OH", "ωB97M-V": 3.19, "PBE0-D3(BJ)": 2.94, "r²SCAN-D4": 2.87, "B2GP-PLYP-D3(BJ)": 3.2, "CCSD(T)": 3.14}, {"member": "e⁻ + GeH(OH)2 → GeH(OH)⁻ + OH", "ωB97M-V": 2.16, "PBE0-D3(BJ)": 2.12, "r²SCAN-D4": 2.15, "B2GP-PLYP-D3(BJ)": 2.25, "CCSD(T)": 2.2}, {"member": "e⁻ + GeH(OH)3 → GeH(OH)2⁻ + OH", "ωB97M-V": 2.51, "PBE0-D3(BJ)": 2.52, "r²SCAN-D4": 2.5, "B2GP-PLYP-D3(BJ)": 2.64, "CCSD(T)": 2.67}], "agreement": {"margin": 0.05, "all methods": {"on_each_member's_sign": {"agree": 3, "disagree": 0}, "on_each_pair's_order": {"agree": 3, "disagree": 0}}, "PBE0-D3(BJ) against ωB97M-V": {"on_each_member's_sign": {"agree": 3, "disagree": 0}, "on_each_pair's_order": {"agree": 3, "disagree": 0}, "mean_difference": -0.0933, "mean_absolute_difference_as_percent_of_the_mean_size": 3.8, "mean_absolute_difference_in_changes_between_members_as_percent_of_their_mean_size": 25.2}, "r²SCAN-D4 against ωB97M-V": {"on_each_member's_sign": {"agree": 3, "disagree": 0}, "on_each_pair's_order": {"agree": 3, "disagree": 0}, "mean_difference": -0.113, "mean_absolute_difference_as_percent_of_the_mean_size": 4.3, "mean_absolute_difference_in_changes_between_members_as_percent_of_their_mean_size": 30.1}, "B2GP-PLYP-D3(BJ) against ωB97M-V": {"on_each_member's_sign": {"agree": 3, "disagree": 0}, "on_each_pair's_order": {"agree": 3, "disagree": 0}, "mean_difference": 0.0767, "mean_absolute_difference_as_percent_of_the_mean_size": 2.9, "mean_absolute_difference_in_changes_between_members_as_percent_of_their_mean_size": 11.7}, "CCSD(T) against ωB97M-V": {"on_each_member's_sign": {"agree": 3, "disagree": 0}, "on_each_pair's_order": {"agree": 3, "disagree": 0}, "mean_difference": 0.05, "mean_absolute_difference_as_percent_of_the_mean_size": 3.2, "mean_absolute_difference_in_changes_between_members_as_percent_of_their_mean_size": 20.4}}}]}